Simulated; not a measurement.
{"formula": "TiFeRhGa", "space_group": "F-43m", "property": "orbital make-up of the electronic states", "method": {"name": "r²SCAN, with Löwdin's projections of the states", "program": "our DFT code", "known_error": "In our tests on 61 crystals, our DFT code and VASP agreed within 0.05 eV on a centre and 1 point on a share nine times in ten, but another choice of orbitals often changes a share by 10 to 60% of itself, and typically moves a centre by 0.1 eV, or by 0.3 for an early metal's d and 0.7 for a metal's p."}, "notes": ["Our DFT code projects the states on free atoms' orbitals, made orthogonal by Löwdin's method, and our own script averages over energy, so counts and shares are approximate.", "A shell's centre is the mean energy of the middle 80% of its filled states, over all its element's atoms, and its marks are the means around their 10% and 90% points. Its count includes its share of the bonds, so a formally empty shell has one too.", "Energies are from the Fermi level, and states are counted down to −12 eV, or −17 for Ti 3d, Ga 4s and Ga 4p. A shell may have gaps between its marks, so its centre is a mean and needn't be a level. Weight in a distant band can pull a mark far out, and the centre too.", "Densities of states are of both spins, and are converged to about 5%, except beside narrow peaks and in dips. Those at the Fermi level are averaged over about 0.1 eV, so beside a steep edge they take in its tail.", "The rest of the states lies in shells that aren't named, such as most elements' outer s, or in no orbital, as between the atoms. Most metals' empty p shells aren't projected on, so their neighbours' counts and shares take in part of that weight.", "The remaining notes are on the crystal's structure and ground state.", "r²SCAN puts the magnetic metals Cr, Fe and Co too low in energy beside many of their compounds, so one that has been made can seem unstable, most of all where that element is among its competing phases.", "r²SCAN can give a metal moments that are too large, or that the real one lacks, and can choose the wrong order."], "caution": "Some of these results are doubtful; see the notes after them.", "structure": {"cell": {"a": 5.943}, "sites": [["Ti", "4a", 0, 0, 0], ["Fe", "4c", 0.25, 0.25, 0.25], ["Rh", "4d", 0.75, 0.75, 0.75], ["Ga", "4b", 0.5, 0.5, 0.5]], "relaxed_in": "r²SCAN", "starting_structure": "a calculated one from the Open Quantum Materials Database"}, "values": {"filled_shells": {"Ti 3d": {"electrons_per_atom": 2.8, "centre_eV": -2.81, "lower_mark_eV": -5.6, "upper_mark_eV": -1.1}, "Fe 3d": {"electrons_per_atom": 7.0, "centre_eV": -1.87, "lower_mark_eV": -3.9, "upper_mark_eV": -1.0}, "Rh 4d": {"electrons_per_atom": 8.3, "centre_eV": -3.77, "lower_mark_eV": -5.4, "upper_mark_eV": -2.0}, "Ga 4s": {"electrons_per_atom": 1.2, "centre_eV": -7.94, "lower_mark_eV": -9.3, "upper_mark_eV": -3.0}, "Ga 4p": {"electrons_per_atom": 2.5, "centre_eV": -3.98, "lower_mark_eV": -6.1, "upper_mark_eV": -1.5}}, "states_at_the_fermi_level_per_eV_per_atom": 0.049, "mean_states_per_eV_per_atom_in_ranges_from_the_fermi_level": {"−1.5 to 0 eV": 0.69, "−0.3 to 0 eV": 0.025, "0 to 0.3 eV": 0.88, "0 to 1.5 eV": 0.89}, "shares_at_the_fermi_level_percent": {"Fe 3d": 41, "Rh 4d": 25, "Ti 3d": 19, "Ga 4p": 10, "the rest": 5}, "states_at_the_fermi_level_per_eV_per_atom_of_its_element": {"Ti 3d": 0.037, "Fe 3d": 0.08, "Rh 4d": 0.05, "Ga 4s": 0.001, "Ga 4p": 0.021}}, "ground_state": {"method": "r²SCAN", "program": "our DFT code", "energy_above_hull_meV_per_atom": 24, "magnetic_order": "antiferromagnetic"}, "notes_on_the_results": {"notes": ["Averaged over about 0.1 eV, the curve that gives the ranges' means has 0.215 at its own Fermi level, so the figures at the Fermi level depend much on how the states are smeared and sampled.", "Within 1.5 eV of the Fermi level the density of states, per eV and atom and averaged over about 0.1 eV, is highest (1.60) at −1.30 eV. It stays above half of that from −2.58 to −0.88 eV. Within 1.5 eV of the Fermi level it is lowest (0.027) at −0.15 eV."]}, "run_times": {"this_property": ["Our DFT code, r²SCAN single point with density of states, 2 runs (8 atoms, 10×10×10 k-mesh, 18×18×18 k-mesh for the density of states, spin-polarised): 1.9 to 2.1 min each on 16 vCPUs (AMD EPYC)."]}}